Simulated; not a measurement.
{"material": "amorphous P₀.₉Ta₀.₁O₂.₅ on GaN", "family": "amorphous insulators on GaN and silicon carbide", "design": {"channel": "GaN", "host": "P", "guest": "Ta", "share": 0.1, "nitrogen": 0}, "what": "one cell of amorphous P₀.₉Ta₀.₁O₂.₅", "formula": "Ta3O75P27", "method": "Quenched from the melt with the learned potential PET-MAD, which also gave the vibrations, and relaxed with its cell in r²SCAN (our DFT code). The gap with vibrations is from one snapshot, so its difference from the gap at rest is noisy. A gap is at Γ. It passes over one filled level for every 20 anions, and up to as many empty ones that are spread over fewer than ten atoms. The optical permittivity is from r²SCAN in VASP.", "check_against_measurements": {"summary": "Barriers for holes were compared with 18 photoemission values from three groups, mostly of simple oxides on GaN. A change of insulator within one group's values was 0.63 eV off, against 1.03 eV for predicting no change, but among the metal oxides alone it was hardly better than predicting no change. Barriers for electrons failed the same check (1.6 eV off, no better than no change), and oxynitrides, the interface's own dipole and the other properties are unchecked.", "properties": {"barrier for holes": {"bar": "missed, with an error in a change of 0.63 eV, where 0.5 was allowed and predicting no change gives 1.03", "least_change_taken_as_resolved": "0.65 eV"}}, "failed": {"barrier for electrons": "an error in a change of 1.63 eV, against a bar of 0.50 and 1.60 for predicting no change"}}, "known_limit": "Against 12 measured cases on GaN and SiC, ten of this method's conduction edges were within about 0.8 eV, as often high as low. MgO's was about 3 eV too low, and that of an oxide of Al and Ti 1.5 eV too high. So a change in the barrier for electrons between insulators was no better than predicting none.", "caveats": ["By our own rule, a cell is partly crystallised if its cations' strongest Bragg peak is over half a perfect crystal's. Glassy ones have 0.15 to 0.4 of it, and some lie between.", "The hybrid's gaps of these glasses can miss those of real films by about 2 eV either way. Silica's is 9.9 eV against a measured 8.9 (Afanas'ev and Stesmans, 2000), and MgO's barriers on GaN are 2.3 eV for holes and 0.1 for electrons, against a measured 1.2 and 2.8 (Supardan and colleagues, 2019)."], "quench_ps": 14.1, "partly_crystallised": false, "density_g_cm3": 2.179, "optical_permittivity_zz": 2.053, "gap_ev": {"r2scan": 4.964, "hse06": 6.186, "dielectric_dependent_pbe0": 9.396, "dielectric_dependent_pbe0_with_vibrations": 9.101}, "cations": {"P": {"anions_around": 3.963, "median_bond_angstrom": 1.576}, "Ta": {"anions_around": 5.667, "median_bond_angstrom": 1.998}}, "largest_force_left_ev_angstrom": 0.137, "structure_from_learned_potential": {"lattice_angstrom": [[12.856, 0.0, 0.0], [0.0, 12.856, 0.0], [0.0, 0.0, 12.856]], "sites_fractional": [["O", 0.3181, 0.7145, 0.1089], ["O", 0.0088, 0.2063, 0.7703], ["O", 0.042, 0.8897, 0.9437], ["O", 0.0885, 0.0955, 0.3168], ["O", 0.2303, 0.8303, 0.8355], ["O", 0.7321, 0.8785, 0.35], ["P", 0.6793, 0.4707, 0.3216], ["P", 0.3828, 0.4447, 0.7448], ["P", 0.7238, 0.4174, 0.4915], ["P", 0.945, 0.6465, 0.3628], ["P", 0.1803, 0.0712, 0.8302], ["P", 0.4653, 0.9014, 0.418], ["P", 0.6236, 0.8505, 0.3437], ["O", 0.5579, 0.8202, 0.4478], ["O", 0.9229, 0.4852, 0.5711], ["O", 0.2432, 0.8693, 0.6124], ["P", 0.0974, 0.2678, 0.8036], ["O", 0.196, 0.8364, 0.3883], ["O", 0.9233, 0.0507, 0.4223], ["P", 0.8734, 0.4603, 0.8564], ["O", 0.8787, 0.6322, 0.062], ["O", 0.2799, 0.8817, 0.0145], ["O", 0.1436, 0.6125, 0.8172], ["P", 0.6515, 0.6666, 0.2096], ["O", 0.7446, 0.3138, 0.5287], ["O", 0.934, 0.802, 0.1554], ["O", 0.9294, 0.0377, 0.2233], ["O", 0.1644, 0.8264, 0.1661], ["O", 0.7867, 0.4582, 0.3883], ["O", 0.1255, 0.041, 0.5347], ["O", 0.6664, 0.4113, 0.2277], ["P", 0.1523, 0.4693, 0.1235], ["O", 0.9666, 0.6962, 0.901], ["P", 0.8783, 0.7042, 0.1599], ["O", 0.1069, 0.32, 0.9124], ["O", 0.3042, 0.6982, 0.4905], ["O", 0.2017, 0.1863, 0.81], ["O", 0.6175, 0.445, 0.4292], ["P", 0.1789, 0.3469, 0.4799], ["O", 0.0467, 0.7211, 0.3515], ["O", 0.2592, 0.0114, 0.2445], ["O", 0.071, 0.403, 0.5012], ["O", 0.204, 0.571, 0.1737], ["P", 0.214, 0.098, 0.2995], ["O", 0.4033, 0.5665, 0.2124], ["O", 0.7358, 0.5087, 0.5753], ["O", 0.9982, 0.5426, 0.3993], ["P", 0.8558, 0.6738, 0.943], ["O", 0.6048, 0.6244, 0.1174], ["O", 0.8317, 0.4556, 0.7365], ["P", 0.9872, 0.0279, 0.3337], ["O", 0.536, 0.9386, 0.3204], ["O", 0.0814, 0.0217, 0.1024], ["Ta", 0.1189, 0.9098, 0.6288], ["O", 0.2207, 0.2053, 0.2402], ["O", 0.8213, 0.5685, 0.8918], ["O", 0.0421, 0.844, 0.5068], ["O", 0.9895, 0.2062, 0.1324], ["O", 0.1633, 0.7263, 0.9946], ["O", 0.9214, 0.6223, 0.2455], ["P", 0.0287, 0.5158, 0.5187], ["O", 0.1782, 0.4829, 0.0062], ["O", 0.1391, 0.2325, 0.5024], ["O", 0.7625, 0.7188, 0.1959], ["O", 0.3825, 0.8301, 0.3583], ["O", 0.2582, 0.116, 0.4118], ["P", 0.311, 0.628, 0.1964], ["P", 0.835, 0.5363, 0.6448], ["P", 0.9787, 0.0948, 0.1265], ["O", 0.4222, 0.882, 0.8727], ["O", 0.1324, 0.3637, 0.7374], ["O", 0.2281, 0.3787, 0.165], ["P", 0.0384, 0.9935, 0.9896], ["O", 0.8634, 0.6891, 0.4273], ["O", 0.8397, 0.3708, 0.9148], ["P", 0.3129, 0.8928, 0.8936], ["O", 0.3702, 0.3265, 0.2961], ["P", 0.2068, 0.1282, 0.5267], ["O", 0.1296, 0.0136, 0.7437], ["O", 0.9288, 0.0445, 0.0202], ["O", 0.2898, 0.4579, 0.8243], ["P", 0.2929, 0.7549, 0.3947], ["O", 0.2777, 0.0173, 0.8737], ["O", 0.092, 0.5942, 0.5687], ["P", 0.0767, 0.8279, 0.397], ["O", 0.0305, 0.9111, 0.3235], ["O", 0.8476, 0.6447, 0.6712], ["O", 0.9911, 0.4847, 0.8479], ["O", 0.283, 0.1403, 0.6084], ["O", 0.0615, 0.8113, 0.7282], ["O", 0.667, 0.5939, 0.3096], ["Ta", 0.1444, 0.4644, 0.8587], ["O", 0.7819, 0.7584, 0.9407], ["O", 0.5923, 0.7618, 0.2629], ["O", 0.2701, 0.385, 0.5331], ["P", 0.262, 0.3201, 0.2677], ["Ta", 0.0997, 0.7441, 0.8537], ["P", 0.2222, 0.7903, 0.0762], ["O", 0.0445, 0.4583, 0.1534], ["O", 0.4284, 0.3413, 0.7473], ["O", 0.1793, 0.3555, 0.3545], ["O", 0.2698, 0.6896, 0.2956], ["O", 0.0982, 0.0759, 0.9228], ["O", 0.4243, 0.9738, 0.4928], ["O", 0.4106, 0.5407, 0.6923]]}, "structure_after_r2scan": {"lattice_angstrom": [[11.975, -0.176, -1.248], [-0.176, 12.854, 0.428], [-1.248, 0.428, 12.916]], "sites_fractional": [["O", 0.312, 0.7172, 0.1671], ["O", 0.0257, 0.2515, 0.731], ["O", 0.0276, 0.896, 0.9298], ["O", 0.0914, 0.0992, 0.3125], ["O", 0.2441, 0.8416, 0.8864], ["O", 0.7255, 0.9045, 0.237], ["P", 0.6147, 0.4646, 0.2757], ["P", 0.434, 0.398, 0.9647], ["P", 0.691, 0.4194, 0.4542], ["P", 0.9185, 0.661, 0.3342], ["P", 0.1836, 0.0816, 0.8441], ["P", 0.4995, 0.9034, 0.3755], ["P", 0.6239, 0.8612, 0.2668], ["O", 0.6149, 0.8369, 0.3896], ["O", 0.9474, 0.4701, 0.5674], ["O", 0.2696, 0.8684, 0.6549], ["P", 0.1227, 0.292, 0.8036], ["O", 0.2174, 0.8208, 0.4152], ["O", 0.9122, 0.0416, 0.3822], ["P", 0.876, 0.4541, 0.8235], ["O", 0.861, 0.6344, 0.0255], ["O", 0.2691, 0.8896, 0.0717], ["O", 0.1649, 0.628, 0.8423], ["P", 0.6017, 0.6643, 0.1508], ["O", 0.698, 0.3242, 0.5198], ["O", 0.8908, 0.8141, 0.1057], ["O", 0.9276, 0.0272, 0.1881], ["O", 0.1417, 0.815, 0.1942], ["O", 0.7359, 0.4222, 0.3433], ["O", 0.1422, 0.0415, 0.5371], ["O", 0.555, 0.4067, 0.1898], ["P", 0.1368, 0.4647, 0.1415], ["O", 0.9544, 0.6952, 0.8762], ["P", 0.8439, 0.7095, 0.1113], ["O", 0.1189, 0.3262, 0.915], ["O", 0.3804, 0.7179, 0.5329], ["O", 0.2191, 0.1963, 0.8309], ["O", 0.5741, 0.4664, 0.3878], ["P", 0.1872, 0.347, 0.4734], ["O", 0.0402, 0.7203, 0.3552], ["O", 0.2672, 0.0027, 0.2853], ["O", 0.0691, 0.4035, 0.4634], ["O", 0.1911, 0.5626, 0.2074], ["P", 0.2265, 0.0967, 0.3187], ["O", 0.4102, 0.5589, 0.2605], ["O", 0.747, 0.5204, 0.5121], ["O", 0.9518, 0.5496, 0.387], ["P", 0.8354, 0.663, 0.8981], ["O", 0.5097, 0.6322, 0.0698], ["O", 0.8225, 0.4586, 0.6975], ["P", 0.985, 0.0233, 0.3105], ["O", 0.5124, 0.9331, 0.255], ["O", 0.083, 0.0302, 0.0811], ["Ta", 0.1365, 0.9138, 0.6381], ["O", 0.2412, 0.1985, 0.2477], ["O", 0.8123, 0.5508, 0.8571], ["O", 0.0577, 0.8394, 0.508], ["O", 0.9781, 0.2042, 0.1033], ["O", 0.1467, 0.7318, 0.0221], ["O", 0.9001, 0.6377, 0.2146], ["P", 0.0334, 0.5111, 0.4963], ["O", 0.1495, 0.4965, 0.0284], ["O", 0.1491, 0.2335, 0.5093], ["O", 0.7134, 0.703, 0.1128], ["O", 0.4005, 0.8162, 0.3566], ["O", 0.2774, 0.1273, 0.4338], ["P", 0.3085, 0.619, 0.2456], ["P", 0.8514, 0.5338, 0.6068], ["P", 0.9699, 0.0931, 0.0961], ["O", 0.4422, 0.9057, 0.9838], ["O", 0.1837, 0.3933, 0.7654], ["O", 0.2337, 0.379, 0.1775], ["P", 0.0221, 0.0006, 0.9655], ["O", 0.8297, 0.715, 0.3678], ["O", 0.8508, 0.356, 0.875], ["P", 0.3204, 0.908, 0.9661], ["O", 0.394, 0.3252, 0.3353], ["P", 0.2286, 0.1325, 0.5413], ["O", 0.1552, 0.024, 0.7467], ["O", 0.9061, 0.0449, 0.9846], ["O", 0.3286, 0.4712, 0.9348], ["P", 0.3282, 0.7493, 0.4266], ["O", 0.2746, 0.0285, 0.9309], ["O", 0.1194, 0.5869, 0.5371], ["P", 0.0881, 0.8227, 0.4041], ["O", 0.0415, 0.9111, 0.3216], ["O", 0.8821, 0.6412, 0.6273], ["O", 0.9991, 0.4928, 0.8277], ["O", 0.3171, 0.1423, 0.6334], ["O", 0.0653, 0.8237, 0.7326], ["O", 0.6492, 0.5823, 0.2461], ["Ta", 0.1669, 0.479, 0.8842], ["O", 0.745, 0.7364, 0.8654], ["O", 0.5723, 0.7586, 0.2131], ["O", 0.2866, 0.3953, 0.5333], ["P", 0.2774, 0.3136, 0.2841], ["Ta", 0.1009, 0.7516, 0.8656], ["P", 0.2065, 0.7909, 0.1163], ["O", 0.0263, 0.439, 0.1645], ["O", 0.4024, 0.2945, 0.0034], ["O", 0.1834, 0.3372, 0.3505], ["O", 0.2795, 0.6612, 0.3501], ["O", 0.0709, 0.0847, 0.8915], ["O", 0.4888, 0.9797, 0.4488], ["O", 0.5376, 0.4434, 0.939]]}, "run_times": ["r²SCAN and HSE06 on the channel's crystal in our DFT code (4 atoms): 11 s on 16 vCPUs (Intel Xeon).", "melt, quench and vibrations of the glass with PET-MAD, 6 runs (105 atoms): 2,203 to 3,036 s each on 4 vCPUs (AMD EPYC).", "r²SCAN relaxation of the glass in our DFT code, 6 runs (105 atoms): 554 to 1,867 s each on 16 vCPUs (AMD EPYC, Intel Xeon).", "levels of the glass in our DFT code, once with HSE06 and twice with dielectric-dependent PBE0, 6 runs (105 atoms): 266 to 428 s each on 16 vCPUs (AMD EPYC).", "melt and quench of the insulator on the channel with PET-MAD, 10 runs (289 atoms): 848 to 1,522 s each on 16 vCPUs (AMD EPYC, Intel Xeon).", "r²SCAN relaxation of the stack in our DFT code, 10 runs (379 atoms): 625 to 2,402 s each on 16 vCPUs (AMD EPYC, Intel Xeon)."]}